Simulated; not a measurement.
{"formula": "KBeScSe3", "space_group": "Cmcm", "property": "Bader charges", "method": {"name": "r²SCAN, with Bader's analysis of the density", "program": "our DFT code", "known_error": "In our tests on over 100 crystals, our DFT code's and VASP's mean charges of an element differed by 0.01 e in the median, and by about 0.3 e at most, in perchlorates, where our DFT code's match a calculation with all the electrons."}, "notes": ["Sites are numbered by element in the order of the structure's list, and are given only where an element's atoms differ by 0.05 e or more.", "A Bader charge is not an oxidation state: in a salt it's usually smaller, and in an alloy it also counts how the atoms share the space.", "Our own script averages the atoms' charges, and gives any maximum of the density on a bond between two like atoms of a non-metal or metalloid to those atoms.", "The remaining notes are on the crystal's structure and ground state.", "The gap in r²SCAN is typically 20 to 30% too narrow, by our tests."], "values": {"mean_charges_e": {"K": 0.83, "Be": 1.63, "Sc": 1.82, "Se": -1.43}, "charges_of_unlike_sites_e": {"Se1": -1.47, "Se2": -1.4}, "mean_basin_volumes_Å3": {"K": 21.6, "Be": 2.5, "Sc": 10.5, "Se": 36.9}}, "structure": {"cell": {"a": 3.854, "b": 14.614, "c": 10.312}, "sites": [["K", "4c", 0, 0.2567, 0.25], ["Be", "4c", 0, 0.5367, 0.25], ["Sc", "4a", 0, 0, 0], ["Se", "4c", 0, 0.9426, 0.25], ["Se", "8f", 0, 0.3807, 0.5692]], "relaxed_in": "r²SCAN", "starting_structure": "a calculated one from the Open Quantum Materials Database"}, "ground_state": {"method": "r²SCAN", "program": "our DFT code", "energy_above_hull_meV_per_atom": 6, "magnetic_order": "none"}, "run_times": {"this_property": ["Our DFT code, r²SCAN single point with Bader charges (12 atoms, 144 k-points): 17 s on 4 vCPUs (AMD EPYC)."]}}